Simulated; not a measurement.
{"formula": "CaPu2F7", "space_group": "R-3m", "property": "band gap", "method": {"name": "HSE06, without phonons or spin–orbit coupling", "program": "dft"}, "notes": ["HSE06 exaggerates a metal's splitting of the spins, and can make a half-metal of one that really has no such gap, or no moments.", "The calculation keeps the crystal's symmetry, so it could miss a gap that needs orbitals or charges to order, or atoms to pair.", "The remaining notes are on the crystal's structure and ground state.", "A partly filled 5f shell has several states in r²SCAN, and a calculation can end in one that is up to 0.1 eV per atom above the lowest, with another gap and another ranking of the magnetic orders. In our tests, r²SCAN's volumes for metals with moments on plutonium ran from 6% too small to 10% too large.", "The ground state's moments on plutonium are the spins alone, without the orbital moments that spin–orbit coupling brings. The real moments on plutonium, and their order, may be quite different, and in many such metals they vanish.", "DFT can miss strong correlation in the 5f bands of plutonium, so the real states at the Fermi level may be quite different.", "Without a U, r²SCAN can turn an insulating oxide or halide with moments into a metal.", "r²SCAN can give a metal moments that are too large, or that the real one lacks, and can choose the wrong order."], "caution": "Some of these results are doubtful; see the notes after them.", "structure": {"cell": {"a": 4.101, "c": 33.146}, "sites": [["Ca", "3a", 0, 0, 0], ["Pu", "6c", 0, 0, 0.4309], ["F", "3b", 0, 0, 0.5], ["F", "6c", 0, 0, 0.0688], ["F", "6c", 0, 0, 0.2239], ["F", "6c", 0, 0, 0.3547]], "relaxed_in": "r²SCAN", "starting_structure": "a calculated one from the Alexandria database"}, "values": {"band_gap_eV": 0.0, "gap_of_one_spin_eV": 8.83}, "ground_state": {"method": "r²SCAN", "program": "dft", "energy_above_hull_meV_per_atom": 63, "band_gap_eV": 0.0, "band_gap_with_spin_orbit_eV": 0.0, "magnetic_order": "ferromagnetic", "kind_of_order_is_decided_in_this_method": false}, "notes_on_the_results": {"notes": ["It is a half-metal in HSE06: the minority spin has a gap of 8.83 eV, with the Fermi level about 8.0 eV above the gap's lower edge.", "In r²SCAN it is a half-metal too.", "The remaining notes are on the crystal's structure and ground state.", "The magnetic order is undecided, since the lowest states are too close to rank with confidence."], "on_the_method": {"known_error": "In our tests HSE06 and r²SCAN disagreed on which magnets are half-metals, as on Co₂MnSi and Co₂FeSi, and we have no test of one spin's gap against measurement."}}, "run_times": {"this_property": ["HSE06 single point with band energies, 2 runs (10 atoms, 100 k-points, bands at 6 k-points, spin-polarised): 2.9 to 3.2 min each on 16 vCPUs (Intel Xeon).", "PBEsol+U single point, 3 runs (10 atoms, 16 k-points, spin-polarised): 4 to 7 s each on 4 vCPUs (Intel Xeon), summing to 15 s.", "PBEsol+U search for the lowest filling of the orbitals (10 atoms, 16 k-points, spin-polarised, light settings): 10 s on 4 vCPUs (Intel Xeon).", "Together these used 98 vCPU-minutes."]}}